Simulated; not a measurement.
{"formula": "Y2Ta4In3C3", "space_group": "C2/c", "property": "relaxed structure and formation energy", "method": {"name": "r²SCAN", "program": "dft", "known_error": "On alloys and other crystals with few anions or none in our tests, it missed measured formation enthalpies by 0.05 eV per atom and volumes by 1.5% on average. Its competing phases and elements may have used any of our builds. Put on one zero, their energies agreed within 0.13 meV per atom in nine of ten, but about one magnetic run in fifty ended in another state."}, "notes": ["A learned potential took the relaxation's first steps, and DFT finished it. No distortion of lower symmetry was looked for, except any that an order of spins or orbitals brings, so the crystal may be unstable against one.", "The values with spin–orbit coupling rest on a further run, with no atom moved. All the others leave it out.", "The hull is built from a list of measured and predicted phases of these elements, in the same method. Most of those were relaxed by a learned potential and then loosely by DFT, which in a few left the potential's cell as it was.", "In our tests the cohesive energies of 22 transition metals missed by 0.4 eV per atom on average, and a compound carries its elements' errors in proportion.", "The states at the Fermi level are averaged over about 0.1 eV.", "A label such as Ta1 counts that element's sites, in the structure's order.", "Our list of phases has no other structure of this formula, so none was compared."], "values": {"formation_energy_eV_per_atom": -0.586, "energy_above_hull_meV_per_atom": 92, "cohesive_energy_eV_per_atom": 6.43, "band_gap_eV": 0.0, "states_at_fermi_level_per_eV_per_atom": 0.39, "unenhanced_sommerfeld_coefficient_mJ_per_K2_per_mol_of_atoms": 0.93, "density_g_per_cm3": 10.25, "volume_Å3_per_atom": 17.31, "magnetic_order": "none", "formation_energy_with_spin_orbit_eV_per_atom": -0.59, "band_gap_with_spin_orbit_eV": 0.0, "states_at_fermi_level_with_spin_orbit_per_eV_per_atom": 0.4, "dimensions_of_bonding": 3, "is_polar": false, "nearest_neighbours_Å": {"Ta–C": 2.15, "Y–C": 2.51, "In–In": 2.92}, "neighbours": {"Y": "3 C (1 at 2.51, 1 at 2.52 and 1 at 2.53 Å), 8 Ta at 3.21 to 3.46 Å, 5 In at 3.29 to 3.71 Å and 1 Y at 3.62 Å", "Ta1 and Ta2": "3 C at 2.15 to 2.21 Å, 5 Ta at 2.90 to 3.43 Å, 3 In at 3.04 to 3.09 Å and 4 Y at 3.21 to 3.46 Å", "In1": "4 In (2 at 2.92 and 2 at 2.93 Å), 4 Ta (2 at 3.08 and 2 at 3.09 Å) and 4 Y (2 at 3.35 and 2 at 3.71 Å)", "In2": "4 In (3 at 2.92 and 1 at 2.93 Å), 4 Ta (2 at 3.04 and 2 at 3.05 Å) and 3 Y (1 at 3.29, 1 at 3.34 and 1 at 3.67 Å)", "C1": "4 Ta at 2.15 Å and 2 Y at 2.53 Å [CTa₄Y₂ octahedron, angles 85 to 95°]", "C2": "4 Ta (2 at 2.16 and 2 at 2.21 Å) and 2 Y at 2.51 and 2.52 Å [CTa₄Y₂ octahedron, angles 82 to 103°]"}, "lowest_mixture_of_other_formulas": [{"formula": "Ta4C3", "space_group": "R-3m", "share_of_atoms": 0.535, "formation_energy_eV_per_atom": -0.715, "structure_is_from": "our own calculations"}, {"formula": "Y3In5", "space_group": "Pnma", "share_of_atoms": 0.389, "formation_energy_eV_per_atom": -0.621, "structure_is_from": "the Materials Project"}, {"formula": "Ta2C", "space_group": "P-3m1", "share_of_atoms": 0.042, "formation_energy_eV_per_atom": -0.698, "structure_is_from": "the Materials Project"}, {"formula": "Y3InC", "space_group": "Pm-3m", "share_of_atoms": 0.035, "formation_energy_eV_per_atom": -0.691, "structure_is_from": "the Materials Project"}], "energy_above_that_mixture_meV_per_atom": 92}, "structure": {"cell": {"a": 10.022, "b": 5.772, "c": 14.765, "beta": 103.41}, "sites": [["Y", "8f", 0.0403, 0.0783, 0.8908], ["Ta", "8f", 0.1086, 0.401, 0.0725], ["Ta", "8f", 0.233, 0.425, 0.4275], ["In", "4e", 0, 0.4601, 0.25], ["In", "8f", 0.2293, 0.1433, 0.2533], ["C", "4c", 0.25, 0.25, 0], ["C", "8f", 0.0873, 0.2622, 0.5]], "relaxed_in": "r²SCAN", "before_relaxation": {"source": "a calculated one from the Open Quantum Materials Database", "space_group": "C2/c", "cell": {"a": 10.062, "b": 5.794, "c": 14.845, "beta": 103.41}, "sites": [["Y", "8f", 0.0409, 0.0787, 0.8921], ["Ta", "8f", 0.1087, 0.4014, 0.0727], ["Ta", "8f", 0.2326, 0.4247, 0.4273], ["In", "4e", 0, 0.4713, 0.25], ["In", "8f", 0.224, 0.1386, 0.2535], ["C", "4c", 0.25, 0.25, 0], ["C", "8f", 0.0874, 0.2621, 0.5]]}}, "notes_on_the_results": {"notes": ["Through its 3 C, Y shares edges with 1 Y and 2 Ta, and corners with 1 Y (Y–C–Y 180°) and 8 Ta. Through its 3 C, each Ta shares edges with 1 Y and 2 Ta, and corners with 4 Y and 5 Ta (Ta–C–Ta 95 to 180°). That count leaves out In.", "The formation energy is relative to hcp Y (ferromagnetic in r²SCAN, unlike the real metal; the moments lower that metal by about 40 meV per Y atom), bcc Ta, tetragonal In and graphite.", "No lower state came from starting with parallel or opposed spins."]}, "run_times": {"relaxation_and_ground_state": ["The learned potential PET-MAD, first guess at the structure, which DFT may not use (24 atoms): 11 s on 4 vCPUs (AMD EPYC).", "r²SCAN single point (24 atoms, 24 k-points, spin-polarised): 64 s on 4 vCPUs (Intel Xeon).", "r²SCAN single point, 11 runs: from 12 s (24 atoms, 72 k-points, light settings) to 35 s (24 atoms, 72 k-points, spin-polarised, light settings) on 16 vCPUs (Intel Xeon), summing to 4.6 min.", "r²SCAN relaxation (24 atoms, 90 k-points, 6 steps): 34 s on 16 vCPUs (Intel Xeon).", "r²SCAN single point with band energies (24 atoms, 120 k-points, bands at 164 k-points): 25 s on 16 vCPUs (AMD EPYC).", "r²SCAN single point with density of states (24 atoms, 50 k-points, 400-point k-mesh for the density of states): 20 s on 16 vCPUs (Intel Xeon).", "r²SCAN+SOC single point with density of states (24 atoms, 50 k-points, 400-point k-mesh for the density of states): 1.8 min on 16 vCPUs (Intel Xeon).", "Together these used 2.1 vCPU-hours."]}}